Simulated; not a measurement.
{"series": "Films of LuNi2Ge2 (space group I4/mmm) with diffuse faces", "what_changes": "the face and the current's direction", "about": "These values are gathered from the members' own records, and the series may have further members that aren't given here. A pair of members is compared in the methods that have both. The methods disagree on it if two put it in opposite orders, each by more than any stated margin, and it's otherwise too close to tell if one is within that margin. Signs are counted likewise. A percentage is null where the mean size is within the margin. Agreement between methods doesn't show that they're right.", "quantities": [{"quantity": "the resistivity at 10 nm and 295 K, in µΩ cm", "methods_and_checks": ["Plane-wave PAW DFT, on perfect crystals, each at its functional's own 0 K lattice. Each film or square line is a flawless single crystal at 295 K, with the bulk's bands, and with walls that are assumed to scatter every electron diffusely. Grain boundaries, liners, surface states and confinement are left out, so the narrowest widths only show that model's limit. It's solved in the relaxation-time approximation, in which each state takes the transport time of the nearest patch of the Fermi surface in the bulk's full Boltzmann solution for scattering by phonons. A mean is over 192 evenly spread orientations, as for long grains in series. This model passed its lab check on elemental metals' films. With diffuse faces the main method differed from 16 measured rises in resistivity of thin single-crystal films, of 6 elemental metals and nearly all from one laboratory, by 39% on average (12 too low), where our limit for passing is 50%, and gave about half of the one magnet's. It differed from 12 less certain values by a factor of 1.5 on average. An earlier study of this model missed a stricter limit on more films. Lines are unchecked. No compound has a firm check. The indices count a conventional cell whose a, b and c are 3.98, 3.98 and 9.72 Å."], "members": [{"member": "(001), with the current along [100]", "r²SCAN": 38.1, "PBEsol": 37.7, "RPBE": 40.9, "r²SCAN with spin–orbit coupling": 38.3}, {"member": "(001), with the current at right angles to [100]", "r²SCAN": 38.1, "PBEsol": 37.7, "RPBE": 40.9, "r²SCAN with spin–orbit coupling": 38.3}, {"member": "(100), with the current along [010]", "r²SCAN": 36.8, "PBEsol": 36.6, "RPBE": 39.6, "r²SCAN with spin–orbit coupling": 37.1}, {"member": "(100), with the current at right angles to [010]", "r²SCAN": 18.8, "PBEsol": 18.6, "RPBE": 20.3, "r²SCAN with spin–orbit coupling": 19.3}, {"member": "(110), with the current along [1-11]", "r²SCAN": 23.3, "PBEsol": 23.0, "RPBE": 25.0, "r²SCAN with spin–orbit coupling": 23.7}, {"member": "(110), with the current at right angles to [1-11]", "r²SCAN": 31.7, "PBEsol": 31.4, "RPBE": 34.0, "r²SCAN with spin–orbit coupling": 32.0}, {"member": "(101), with the current along [010]", "r²SCAN": 37.4, "PBEsol": 37.1, "RPBE": 40.1, "r²SCAN with spin–orbit coupling": 37.6}, {"member": "(101), with the current at right angles to [010]", "r²SCAN": 22.0, "PBEsol": 21.8, "RPBE": 23.7, "r²SCAN with spin–orbit coupling": 22.5}, {"member": "(111), with the current along [1-10]", "r²SCAN": 36.1, "PBEsol": 35.8, "RPBE": 38.8, "r²SCAN with spin–orbit coupling": 36.3}, {"member": "(111), with the current at right angles to [1-10]", "r²SCAN": 20.5, "PBEsol": 20.3, "RPBE": 22.1, "r²SCAN with spin–orbit coupling": 21.0}], "agreement": {"margin": 0.3, "all methods": {"on_each_member's_sign": {"agree": 10, "disagree": 0}, "on_each_pair's_order": {"agree": 44, "disagree": 0, "too_close_to_tell": 1}}, "PBEsol against r²SCAN": {"on_each_member's_sign": {"agree": 10, "disagree": 0}, "on_each_pair's_order": {"agree": 44, "disagree": 0, "too_close_to_tell": 1}, "mean_difference": -0.28, "mean_absolute_difference_as_percent_of_the_mean_size": 0.9, "mean_absolute_difference_in_changes_between_members_as_percent_of_their_mean_size": 1.0}, "RPBE against r²SCAN": {"on_each_member's_sign": {"agree": 10, "disagree": 0}, "on_each_pair's_order": {"agree": 44, "disagree": 0, "too_close_to_tell": 1}, "mean_difference": 2.26, "mean_absolute_difference_as_percent_of_the_mean_size": 7.5, "mean_absolute_difference_in_changes_between_members_as_percent_of_their_mean_size": 6.9}, "r²SCAN with spin–orbit coupling against r²SCAN": {"on_each_member's_sign": {"agree": 10, "disagree": 0}, "on_each_pair's_order": {"agree": 44, "disagree": 0, "too_close_to_tell": 1}, "mean_difference": 0.33, "mean_absolute_difference_as_percent_of_the_mean_size": 1.1, "mean_absolute_difference_in_changes_between_members_as_percent_of_their_mean_size": 1.6}}}]}